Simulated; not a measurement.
{"material": "ZrIr₂ on c-BN(001)", "family": "contacts to nitride semiconductors", "design": {"semiconductor": "c-BN", "face": "(001)", "contact": "ZrIr2"}, "name": "ZrIr₂ on c-BN(001)", "semiconductor": "c-BN", "semiconductor_face": "(001)", "contact": "ZrIr2", "contact_structure": "relaxed from COD 1522490", "contact_space_group": "Fd-3m", "spin": "none, so any magnetic order is left out", "terminating_element": null, "segregated_element": null, "method": "Periodic cells of alternating semiconductor and contact, each with two interfaces and its own orientation of the contact, which takes the strain. The learned potential PET-MAD chose each cell's endings and arrangement. Our DFT code then relaxed all but the semiconductor's middle in r²SCAN (PAW, 480 eV). A barrier joins r²SCAN's Fermi level to the bulk's HSE06 band edges through the electrostatic potential in that middle, with spin–orbit coupling in the valence edge. It and the interface energy are means of the cell's two interfaces. The interface energy is against the bulk semiconductor and the strained contact, whose strain energy is the learned potential's, at the chemical potentials given, which are in the middle of any range that is left free, and against the pure element for any added atoms. That with no reservoir has each cell at the potentials that favour it least, of those that the two crystals allow. A relaxation has settled once its forces are under 0.12 eV/Å and the next step promises under 0.03 eV, or once they are under 0.35 eV/Å and two steps have gained under 0.03 eV.", "check_against_measurements": {"summary": "This method failed its comparison with measurements on such contacts. Against published electron barriers of 13 contacts on GaN and AlN, it was 1.16 eV off (root mean square), though studies of n-type and p-type layers differ by more than that among themselves. Within one study, the difference between two contacts was 1.00 eV off, which is worse than the 0.42 eV of predicting none. AlGaN₂, BN, most compounds and interface energies are unchecked. That comparison came before the search was made to favour stoichiometric faces, and a rerun of most of its cases was still worse than predicting none. The calculated gaps of GaN and AlN are 3.15 and 5.61 eV, against a measured 3.43 (Liu et al., MRS Proceedings) and 6.02 (Physical Review B 82, 075208, 2010). So these values are this method's, and aren't known to be a real contact's.", "properties": {}}, "notes": ["every interface is clean and at 0 K; the search lets the outer 3 to 4 Å of each crystal mix, which for a reactive metal can take up most or all of the contact, as that may be only 11 Å thick", "the search is short and can miss the lowest arrangement, and the barriers have no image lowering or band bending", "the k-mesh is shifted to leave out the zone's centre, so states at a band's very edge aren't sampled; a negative barrier means that the Fermi level lies in the band, and its size is rough", "VASP supplied the band edges' small steps from the k-mesh to the true extrema, and the spin–orbit shift", "in choosing the cells, any more or less N than a stoichiometric face has was priced at whichever end of the semiconductor's range of chemical potentials favours it least"], "electron_barrier_eV": 3.38, "hole_barrier_eV": 2.4, "hse06_band_gap_eV": 5.78, "interface_energy_J_per_m2": 3.49, "interface_energy_with_no_reservoir_J_per_m2": 4.29, "values_are": "means over the cells", "cells_without_a_result": 0, "barrier_standard_error_eV": 0.32, "barrier_standard_error_is": "from these cells' scatter", "chemical_potentials_against_the_elements_eV": {"B": -1.32, "N": -1.32, "Zr": -1.12, "Ir": -0.56}, "cells": [{"contact_face": "(110)", "contact_strains_percent": [3.8, -2.1], "area_angstrom2": 39.2, "formula": "B58Ir22N57Zr12", "electron_barrier_eV": 3.05, "hole_barrier_eV": 2.73, "interface_energy_J_per_m2": 3.58, "rough_electron_barriers_at_the_semiconductors_upper_and_lower_faces_from_the_field_in_its_middle_eV": [2.42, 3.69], "k_mesh": [6, 4, 1], "largest_force_eV_per_angstrom": 0.137, "relaxation_settled": true, "thickest_mixed_layer_angstrom": 0.0, "contact_atoms": 34, "contact_atoms_over_3.6_angstrom_from_the_semiconductors": 22, "structure_from_the_learned_potential": {"lattice_angstrom": [[5.11, 0.0, 0.0], [0.0, 7.665, 0.0], [2.318, 0.481, 32.439]], "species": ["Ir", "Zr", "Zr", "Ir", "Ir", "Ir", "Ir", "Ir", "Zr", "Zr", "B", "B", "B", "B", "N", "N", "N", "N", "N", "N", "B", "B", "B", "B", "B", "B", "N", "N", "N", "N", "N", "N", "B", "B", "B", "B", "B", "B", "N", "N", "N", "N", "N", "N", "B", "B", "B", "B", "B", "B", "N", "N", "N", "N", "N", "N", "B", "B", "B", "B", "B", "B", "N", "N", "N", "N", "N", "N", "B", "B", "B", "B", "B", "B", "N", "N", "N", "N", "N", "N", "B", "B", "B", "B", "B", "B", "N", "N", "N", "N", "N", "N", "B", "B", "B", "B", "B", "B", "N", "N", "N", "N", "N", "N", "B", "B", "B", "B", "B", "B", "N", "N", "N", "N", "N", "N", "B", "B", "B", "B", "B", "B", "N", "N", "N", "Ir", "Ir", "Zr", "Zr", "Ir", "Ir", "Ir", "Zr", "Zr", "Ir", "Ir", "Ir", "Ir", "Zr", "Zr", "Ir", "Ir", "Ir", "Ir", "Zr", "Zr", "Ir", "Ir", "Ir"], "cartesian_positions_angstrom": [[4.078, 4.051, -10.972], [5.153, 6.637, -11.084], [2.602, 1.045, -11.092], [1.526, 3.627, -10.982], [5.107, 2.316, -9.231], [2.549, 5.352, -9.224], [1.279, 7.654, -8.817], [3.832, 0.016, -8.816], [-0.004, 5.035, -8.182], [2.553, 2.632, -8.187], [5.106, 2.508, -7.148], [2.549, 5.157, -7.144], [0.008, 0.014, -7.12], [2.56, 7.654, -7.118], [5.108, 3.75, -6.329], [2.555, 3.912, -6.328], [-0.002, 6.432, -6.304], [2.555, 1.238, -6.303], [-0.001, 1.274, -6.293], [2.554, 6.394, -6.292], [1.278, 3.836, -5.432], [3.833, 3.835, -5.429], [3.859, 6.384, -5.397], [3.808, 1.28, -5.395], [1.304, 1.281, -5.395], [1.252, 6.382, -5.398], [3.821, 2.561, -4.509], [1.264, 5.106, -4.507], [3.843, 5.107, -4.506], [1.291, 2.563, -4.512], [3.832, 7.663, -4.493], [1.277, -0.003, -4.496], [2.555, -0.0, -3.597], [2.555, 2.557, -3.605], [2.554, 5.109, -3.612], [5.112, 0.001, -3.597], [5.113, 2.556, -3.614], [5.11, 5.109, -3.604], [2.555, 1.278, -2.71], [2.555, 3.832, -2.71], [2.555, 6.387, -2.71], [5.11, 1.278, -2.71], [5.11, 3.832, -2.71], [5.11, 6.387, -2.71], [3.832, 6.387, -1.807], [3.832, 1.278, -1.807], [3.832, 3.832, -1.807], [1.278, 6.387, -1.807], [1.278, 1.278, -1.807], [1.278, 3.832, -1.807], [3.832, 7.665, -0.903], [3.832, 2.555, -0.903], [3.832, 5.11, -0.903], [1.278, 7.665, -0.903], [1.278, 2.555, -0.903], [1.278, 5.11, -0.903], [0.0, 5.11, 0.0], [0.0, 0.0, 0.0], [0.0, 2.555, 0.0], [2.555, 5.11, 0.0], [2.555, 0.0, 0.0], [2.555, 2.555, 0.0], [0.0, 6.387, 0.903], [0.0, 1.278, 0.903], [0.0, 3.832, 0.903], [2.555, 6.387, 0.903], [2.555, 1.278, 0.903], [2.555, 3.832, 0.903], [1.278, 3.832, 1.807], [1.278, 6.387, 1.807], [1.278, 1.278, 1.807], [3.832, 3.832, 1.807], [3.832, 6.387, 1.807], [3.832, 1.278, 1.807], [1.278, 5.11, 2.71], [1.278, 7.665, 2.71], [1.278, 2.555, 2.71], [3.832, 5.11, 2.71], [3.832, 7.665, 2.71], [3.832, 2.555, 2.71], [2.558, 2.551, 3.609], [2.554, 5.108, 3.603], [2.557, 0.002, 3.608], [-0.001, 2.554, 3.609], [0.002, 5.11, 3.606], [-0.001, 0.001, 3.61], [2.55, 3.835, 4.51], [5.109, 3.836, 4.513], [2.554, 1.274, 4.521], [2.554, 6.383, 4.509], [-0.002, 6.384, 4.512], [5.108, 1.277, 4.519], [1.277, 1.278, 5.397], [1.278, 3.838, 5.401], [3.832, 1.28, 5.404], [3.83, 6.382, 5.398], [3.828, 3.836, 5.398], [1.278, 6.372, 5.399], [1.277, 2.561, 6.3], [1.277, 7.647, 6.305], [3.829, 7.654, 6.313], [3.833, 2.565, 6.309], [3.827, 5.111, 6.32], [1.279, 5.109, 6.327], [2.551, 7.645, 7.176], [5.108, 7.657, 7.172], [0.01, 2.562, 7.183], [2.546, 2.564, 7.185], [5.104, 5.116, 7.21], [2.561, 5.112, 7.228], [5.106, 1.284, 8.067], [2.535, 1.286, 8.082], [0.017, 3.843, 8.129], [2.565, 3.827, 8.155], [5.102, 6.367, 8.155], [2.552, 6.372, 8.173], [1.264, 1.038, 8.824], [3.845, 6.617, 8.944], [1.286, 3.997, 8.981], [3.871, 3.679, 9.023], [3.777, 1.262, 9.035], [1.23, 6.42, 9.149], [3.92, 2.493, 9.853], [3.84, 0.022, 9.89], [1.252, 0.15, 9.912], [1.186, 4.638, 10.858], [3.741, 4.193, 11.18], [5.069, 1.349, 11.281], [2.516, 6.943, 11.387], [2.149, 2.618, 12.546], [4.825, 5.981, 12.665], [3.862, 0.704, 13.594], [4.915, 3.312, 13.744], [2.305, 5.215, 13.883], [1.328, 0.242, 13.669], [4.891, 6.49, 15.254], [2.387, 2.206, 15.191], [0.758, 4.106, 16.191], [2.321, 7.214, 16.381], [4.866, 1.453, 16.349], [3.32, 4.548, 16.268], [2.265, 2.598, 17.8], [-0.248, 6.01, 17.844], [3.843, 0.726, 18.84], [4.932, 3.398, 18.926], [2.376, 5.232, 18.935], [1.288, 0.25, 18.858], [4.816, 6.412, 20.454], [2.261, 2.247, 20.43]]}, "structure_relaxed_in_r2scan": {"lattice_angstrom": [[5.11, 0.0, 0.0], [0.0, 7.665, 0.0], [2.19, 0.52, 32.446]], "species": ["Ir", "Zr", "Zr", "Ir", "Ir", "Ir", "Ir", "Ir", "Zr", "Zr", "B", "B", "B", "B", "N", "N", "N", "N", "N", "N", "B", "B", "B", "B", "B", "B", "N", "N", "N", "N", "N", "N", "B", "B", "B", "B", "B", "B", "N", "N", "N", "N", "N", "N", "B", "B", "B", "B", "B", "B", "N", "N", "N", "N", "N", "N", "B", "B", "B", "B", "B", "B", "N", "N", "N", "N", "N", "N", "B", "B", "B", "B", "B", "B", "N", "N", "N", "N", "N", "N", "B", "B", "B", "B", "B", "B", "N", "N", "N", "N", "N", "N", "B", "B", "B", "B", "B", "B", "N", "N", "N", "N", "N", "N", "B", "B", "B", "B", "B", "B", "N", "N", "N", "N", "N", "N", "B", "B", "B", "B", "B", "B", "N", "N", "N", "Ir", "Ir", "Zr", "Zr", "Ir", "Ir", "Ir", "Zr", "Zr", "Ir", "Ir", "Ir", "Ir", "Zr", "Zr", "Ir", "Ir", "Ir", "Ir", "Zr", "Zr", "Ir", "Ir", "Ir"], "cartesian_positions_angstrom": [[4.213, 4.096, -11.008], [5.371, 6.636, -11.126], [2.828, 1.033, -11.12], [1.657, 3.578, -11.002], [5.118, 2.346, -9.235], [2.572, 5.319, -9.231], [1.296, 7.745, -8.842], [3.851, -0.081, -8.84], [0.024, 5.042, -8.207], [2.573, 2.619, -8.206], [5.109, 2.508, -7.163], [2.558, 5.157, -7.162], [0.003, -0.004, -7.132], [2.553, 7.668, -7.132], [5.115, 3.75, -6.348], [2.56, 3.915, -6.348], [-0.004, 6.424, -6.311], [2.551, 1.24, -6.311], [0.0, 1.271, -6.303], [2.555, 6.394, -6.3], [1.28, 3.831, -5.448], [3.835, 3.831, -5.449], [3.855, 6.385, -5.407], [3.808, 1.279, -5.408], [1.3, 1.282, -5.408], [1.252, 6.386, -5.406], [3.823, 2.557, -4.521], [1.267, 5.106, -4.522], [3.843, 5.106, -4.521], [1.288, 2.558, -4.519], [3.831, 7.666, -4.5], [1.276, 0.002, -4.5], [2.554, -0.001, -3.609], [2.555, 2.558, -3.616], [2.555, 5.106, -3.623], [5.109, 0.001, -3.609], [5.11, 2.559, -3.622], [5.11, 5.106, -3.617], [2.555, 1.278, -2.71], [2.555, 3.832, -2.71], [2.555, 6.387, -2.71], [5.11, 1.278, -2.71], [5.11, 3.832, -2.71], [5.11, 6.387, -2.71], [3.832, 6.387, -1.807], [3.832, 1.278, -1.807], [3.832, 3.832, -1.807], [1.278, 6.387, -1.807], [1.278, 1.278, -1.807], [1.278, 3.832, -1.807], [3.832, 7.665, -0.903], [3.832, 2.555, -0.903], [3.832, 5.11, -0.903], [1.278, 7.665, -0.903], [1.278, 2.555, -0.903], [1.278, 5.11, -0.903], [0.0, 5.11, 0.0], [0.0, 0.0, 0.0], [0.0, 2.555, 0.0], [2.555, 5.11, 0.0], [2.555, 0.0, 0.0], [2.555, 2.555, 0.0], [0.0, 6.387, 0.903], [0.0, 1.278, 0.903], [0.0, 3.832, 0.903], [2.555, 6.387, 0.903], [2.555, 1.278, 0.903], [2.555, 3.832, 0.903], [1.278, 3.832, 1.807], [1.278, 6.387, 1.807], [1.278, 1.278, 1.807], [3.832, 3.832, 1.807], [3.832, 6.387, 1.807], [3.832, 1.278, 1.807], [1.278, 5.11, 2.71], [1.278, 7.665, 2.71], [1.278, 2.555, 2.71], [3.832, 5.11, 2.71], [3.832, 7.665, 2.71], [3.832, 2.555, 2.71], [2.555, 2.556, 3.609], [2.556, 5.11, 3.607], [2.556, -0.002, 3.608], [-0.0, 2.554, 3.609], [-0.0, 5.109, 3.608], [-0.0, -0.001, 3.608], [2.554, 3.836, 4.513], [5.111, 3.835, 4.514], [2.555, 1.276, 4.515], [2.556, 6.384, 4.514], [-0.001, 6.385, 4.514], [5.109, 1.276, 4.519], [1.279, 1.281, 5.41], [1.278, 3.842, 5.414], [3.83, 1.281, 5.414], [3.832, 6.376, 5.411], [3.832, 3.838, 5.413], [1.278, 6.374, 5.411], [1.279, 2.566, 6.306], [1.275, 7.648, 6.309], [3.828, 7.654, 6.314], [3.831, 2.564, 6.315], [3.834, 5.111, 6.333], [1.283, 5.114, 6.337], [2.549, 7.653, 7.202], [5.106, 7.658, 7.196], [0.008, 2.558, 7.206], [2.546, 2.567, 7.208], [5.109, 5.11, 7.238], [2.566, 5.114, 7.249], [5.102, 1.281, 8.079], [2.53, 1.288, 8.089], [0.024, 3.834, 8.132], [2.566, 3.832, 8.146], [5.106, 6.374, 8.162], [2.553, 6.38, 8.175], [1.266, 1.065, 8.848], [3.849, 6.58, 8.977], [1.296, 3.96, 8.99], [3.87, 3.706, 9.046], [3.764, 1.274, 9.055], [1.237, 6.422, 9.14], [3.896, 2.514, 9.881], [3.825, 0.024, 9.898], [1.246, 0.132, 9.918], [1.158, 4.624, 10.86], [3.752, 4.274, 11.21], [5.054, 1.339, 11.245], [2.504, 6.923, 11.389], [2.198, 2.667, 12.562], [4.881, 6.001, 12.716], [3.928, 0.715, 13.607], [4.962, 3.284, 13.757], [2.323, 5.16, 13.884], [1.387, 0.285, 13.663], [4.941, 6.545, 15.262], [2.446, 2.198, 15.193], [0.832, 4.149, 16.17], [2.372, 7.233, 16.373], [4.911, 1.469, 16.406], [3.404, 4.531, 16.274], [2.295, 2.618, 17.792], [-0.206, 6.047, 17.838], [3.882, 0.751, 18.832], [4.972, 3.444, 18.953], [2.42, 5.242, 18.928], [1.335, 0.268, 18.853], [4.818, 6.437, 20.448], [2.281, 2.29, 20.417]]}}, {"contact_face": "(100)", "contact_strains_percent": [-2.1, -2.1], "area_angstrom2": 26.1, "formula": "B37Ir14N36Zr9", "electron_barrier_eV": 3.7, "hole_barrier_eV": 2.08, "interface_energy_J_per_m2": 3.4, "rough_electron_barriers_at_the_semiconductors_upper_and_lower_faces_from_the_field_in_its_middle_eV": [3.78, 3.62], "k_mesh": [6, 6, 1], "largest_force_eV_per_angstrom": 0.284, "relaxation_settled": true, "thickest_mixed_layer_angstrom": 0.0, "contact_atoms": 23, "contact_atoms_over_3.6_angstrom_from_the_semiconductors": 16, "structure_from_the_learned_potential": {"lattice_angstrom": [[5.11, 0.0, 0.0], [0.0, 5.11, 0.0], [0.482, -2.437, 31.846]], "species": ["Ir", "Ir", "Zr", "Ir", "Ir", "Zr", "B", "B", "B", "N", "N", "N", "N", "B", "B", "B", "B", "N", "N", "N", "N", "B", "B", "B", "B", "N", "N", "N", "N", "B", "B", "B", "B", "N", "N", "N", "N", "B", "B", "B", "B", "N", "N", "N", "N", "B", "B", "B", "B", "N", "N", "N", "N", "B", "B", "B", "B", "N", "N", "N", "N", "B", "B", "B", "B", "N", "N", "N", "N", "B", "B", "B", "B", "N", "N", "N", "N", "B", "B", "Zr", "Zr", "Ir", "Ir", "Zr", "Ir", "Ir", "Zr", "Ir", "Ir", "Zr", "Ir", "Ir", "Zr", "Ir", "Ir", "Zr"], "cartesian_positions_angstrom": [[2.67, 3.643, -11.064], [2.426, 1.091, -10.694], [0.017, 5.114, -9.822], [3.861, 2.479, -8.973], [1.262, 2.689, -8.962], [2.567, -0.004, -8.056], [5.107, 2.562, -7.21], [5.105, 5.11, -7.2], [2.556, 2.563, -7.171], [0.004, 1.275, -6.334], [5.104, 3.84, -6.326], [2.55, 1.327, -6.302], [2.561, 3.782, -6.29], [1.294, 1.28, -5.41], [3.815, 1.28, -5.413], [1.296, 3.83, -5.409], [3.818, 3.831, -5.406], [1.282, 5.11, -4.515], [3.828, 0.002, -4.515], [1.267, 2.554, -4.502], [3.842, 2.553, -4.502], [2.555, 2.555, -3.607], [2.555, 0.001, -3.609], [5.11, 2.554, -3.603], [5.11, 0.001, -3.613], [2.555, 3.832, -2.71], [2.555, 1.278, -2.71], [5.11, 3.832, -2.71], [5.11, 1.278, -2.71], [3.832, 1.278, -1.807], [3.832, 3.832, -1.807], [1.278, 1.278, -1.807], [1.278, 3.832, -1.807], [3.832, 2.555, -0.903], [3.832, 5.11, -0.903], [1.278, 2.555, -0.903], [1.278, 5.11, -0.903], [0.0, 0.0, 0.0], [0.0, 2.555, 0.0], [2.555, 0.0, 0.0], [2.555, 2.555, 0.0], [0.0, 1.278, 0.903], [0.0, 3.832, 0.903], [2.555, 1.278, 0.903], [2.555, 3.832, 0.903], [1.278, 3.832, 1.807], [1.278, 1.278, 1.807], [3.832, 3.832, 1.807], [3.832, 1.278, 1.807], [1.278, 5.11, 2.71], [1.278, 2.555, 2.71], [3.832, 5.11, 2.71], [3.832, 2.555, 2.71], [2.554, 2.555, 3.606], [2.554, -0.0, 3.602], [0.002, 2.554, 3.612], [0.002, -0.002, 3.608], [2.552, 3.837, 4.506], [2.553, 1.272, 4.506], [0.003, 1.272, 4.515], [0.002, 3.834, 4.516], [3.827, 1.261, 5.397], [3.826, 3.847, 5.398], [1.286, 1.268, 5.41], [1.285, 3.841, 5.412], [3.821, 2.552, 6.282], [1.287, 2.553, 6.306], [3.828, -0.0, 6.313], [1.286, 0.001, 6.339], [5.086, 2.553, 7.15], [2.581, 2.552, 7.202], [0.01, 0.002, 7.24], [2.555, 5.107, 7.265], [5.064, 3.82, 8.09], [5.063, 1.294, 8.092], [2.613, 3.834, 8.162], [2.613, 1.259, 8.179], [3.876, 3.663, 8.951], [3.878, 1.456, 8.957], [1.198, 2.56, 9.339], [2.714, 0.018, 10.786], [3.881, 2.593, 10.826], [1.282, 2.808, 11.866], [0.276, 0.206, 12.518], [2.915, 1.235, 13.179], [3.216, 3.755, 13.488], [0.559, 2.721, 14.456], [4.565, 0.29, 15.098], [2.03, 0.083, 15.457], [3.153, 2.605, 16.27], [0.445, 3.748, 16.998], [0.513, 1.185, 17.401], [3.18, 0.042, 18.127], [2.068, 2.709, 18.858], [4.624, 2.808, 19.328], [0.605, 0.1, 20.003]]}, "structure_relaxed_in_r2scan": {"lattice_angstrom": [[5.11, 0.0, 0.0], [0.0, 5.11, 0.0], [0.562, -2.364, 31.85]], "species": ["Ir", "Ir", "Zr", "Ir", "Ir", "Zr", "B", "B", "B", "N", "N", "N", "N", "B", "B", "B", "B", "N", "N", "N", "N", "B", "B", "B", "B", "N", "N", "N", "N", "B", "B", "B", "B", "N", "N", "N", "N", "B", "B", "B", "B", "N", "N", "N", "N", "B", "B", "B", "B", "N", "N", "N", "N", "B", "B", "B", "B", "N", "N", "N", "N", "B", "B", "B", "B", "N", "N", "N", "N", "B", "B", "B", "B", "N", "N", "N", "N", "B", "B", "Zr", "Zr", "Ir", "Ir", "Zr", "Ir", "Ir", "Zr", "Ir", "Ir", "Zr", "Ir", "Ir", "Zr", "Ir", "Ir", "Zr"], "cartesian_positions_angstrom": [[2.574, 3.565, -11.083], [2.505, 1.018, -10.681], [0.043, 5.014, -9.779], [3.859, 2.521, -8.984], [1.258, 2.563, -8.975], [2.582, -0.02, -8.034], [5.12, 2.559, -7.206], [5.122, 5.108, -7.227], [2.549, 2.547, -7.178], [0.003, 1.269, -6.342], [5.115, 3.837, -6.333], [2.558, 1.314, -6.303], [2.56, 3.766, -6.296], [1.296, 1.271, -5.415], [3.821, 1.272, -5.414], [1.299, 3.825, -5.41], [3.822, 3.832, -5.412], [1.276, 5.105, -4.521], [3.835, -0.004, -4.516], [1.273, 2.545, -4.506], [3.839, 2.552, -4.513], [2.559, 2.555, -3.609], [2.554, 0.0, -3.615], [5.109, 2.554, -3.611], [5.112, 0.0, -3.61], [2.555, 3.832, -2.71], [2.555, 1.278, -2.71], [5.11, 3.832, -2.71], [5.11, 1.278, -2.71], [3.832, 1.278, -1.807], [3.832, 3.832, -1.807], [1.278, 1.278, -1.807], [1.278, 3.832, -1.807], [3.832, 2.555, -0.903], [3.832, 5.11, -0.903], [1.278, 2.555, -0.903], [1.278, 5.11, -0.903], [0.0, 0.0, 0.0], [0.0, 2.555, 0.0], [2.555, 0.0, 0.0], [2.555, 2.555, 0.0], [0.0, 1.278, 0.903], [0.0, 3.832, 0.903], [2.555, 1.278, 0.903], [2.555, 3.832, 0.903], [1.278, 3.832, 1.807], [1.278, 1.278, 1.807], [3.832, 3.832, 1.807], [3.832, 1.278, 1.807], [1.278, 5.11, 2.71], [1.278, 2.555, 2.71], [3.832, 5.11, 2.71], [3.832, 2.555, 2.71], [2.553, 2.564, 3.611], [2.552, 0.006, 3.608], [0.002, 2.556, 3.614], [0.003, 0.001, 3.61], [2.549, 3.844, 4.512], [2.553, 1.282, 4.508], [-0.002, 1.274, 4.515], [-0.002, 3.838, 4.515], [3.824, 1.264, 5.41], [3.824, 3.851, 5.409], [1.281, 1.278, 5.418], [1.278, 3.845, 5.421], [3.816, 2.558, 6.28], [1.279, 2.56, 6.321], [3.819, 0.002, 6.32], [1.275, 0.009, 6.333], [5.066, 2.559, 7.162], [2.586, 2.559, 7.209], [0.011, 0.004, 7.245], [2.536, 5.114, 7.27], [5.07, 3.828, 8.088], [5.067, 1.288, 8.094], [2.609, 3.842, 8.164], [2.609, 1.275, 8.166], [3.883, 3.803, 8.973], [3.878, 1.321, 8.983], [1.2, 2.56, 9.294], [2.788, -0.024, 10.81], [3.912, 2.572, 10.85], [1.27, 2.797, 11.876], [0.401, 0.181, 12.653], [2.983, 1.279, 13.221], [3.271, 3.779, 13.507], [0.596, 2.714, 14.536], [4.548, 0.326, 15.18], [2.006, 0.06, 15.426], [3.176, 2.633, 16.279], [0.441, 3.801, 17.051], [0.614, 1.246, 17.392], [3.199, 0.064, 18.119], [2.111, 2.774, 18.899], [4.675, 2.763, 19.332], [0.66, 0.084, 20.004]]}}], "notes_on_the_results": {"notes": ["the search could add or remove atoms at the chemical potentials given, as if from a reservoir, and the interface energy includes what that gained; had the two crystals been their only source, with pure elements left over, the same cells would give 4.29 J/m², or less if those elements reacted in turn"]}, "run_times": ["structure search with the learned potential PET-MAD, 2 runs (96 to 149 atoms): 807 to 1,112 s each on 16 vCPUs (AMD EPYC).", "r²SCAN relaxation in our DFT code, 2 runs (96 to 149 atoms): 347 to 519 s each on 16 vCPUs (AMD EPYC).", "r²SCAN single point in our DFT code (149 atoms): 524 s on 16 vCPUs (Intel Xeon).", "r²SCAN single point in our DFT code (96 atoms): 92 s on 16 vCPUs (AMD EPYC)."]}